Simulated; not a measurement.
{"formula": "AgBO2", "space_group": "C2/c", "property": "orbital make-up of the electronic states", "method": {"name": "r²SCAN+rVV10, with Löwdin's projections of the states", "program": "our DFT code", "known_error": "In our tests on 61 crystals, our DFT code and VASP agreed within 0.05 eV on a centre and 1 point on a share nine times in ten, but another choice of orbitals often changes a share by 10 to 60% of itself, and typically moves a centre by 0.1 eV, or by 0.3 for an early metal's d and 0.7 for a metal's p."}, "notes": ["Our DFT code projects the states on free atoms' orbitals, made orthogonal by Löwdin's method, and our own script averages over energy, so counts and shares are approximate.", "A shell's centre is the mean energy of the middle 80% of its filled states, over all its element's atoms, and its marks are the means around their 10% and 90% points. Its count includes its share of the bonds, so a formally empty shell has one too.", "What a shell has below the lowest energy that is counted, as in the 2s bands of N, O and F, is left out, so its count can be short.", "Energies are from the valence-band top, and states are counted down to −12 eV. A shell may have gaps between its marks, so its centre is a mean and needn't be a level. Weight in a distant band can pull a mark far out, and the centre too.", "The shares of the highest filled and the lowest empty state are means over any states that are degenerate with them. Those within 0.3 eV can differ, since a flatter band nearby can outweigh that state.", "The remaining notes are on the crystal's structure and ground state.", "r²SCAN+rVV10 puts Cu's and Ag's filled d levels too high, so such a compound's gap is typically 0.8 to 1.5 eV too narrow, and can close."], "caution": "Some of these results are doubtful; see the notes after them.", "structure": {"cell": {"a": 6.25, "b": 8.13, "c": 4.022, "beta": 110.76}, "sites": [["Ag", "4e", 0, 0.1245, 0.25], ["B", "4e", 0, 0.5022, 0.25], ["O", "8f", 0.1294, 0.4054, 0.5698]], "relaxed_in": "r²SCAN+rVV10", "starting_structure": "a calculated one from the Alexandria database"}, "values": {"filled_shells": {"Ag 4d": {"electrons_per_atom": 9.8, "centre_eV": -2.43, "lower_mark_eV": -4.0, "upper_mark_eV": -1.0}, "B 2p": {"electrons_per_atom": 1.0, "centre_eV": -6.51, "lower_mark_eV": -7.9, "upper_mark_eV": -3.3}, "O 2p": {"electrons_per_atom": 4.9, "centre_eV": -4.77, "lower_mark_eV": -8.0, "upper_mark_eV": -1.5}}, "shares_within_0.3_eV_of_the_valence_band_top_percent": {"Ag 4d": 55, "O 2p": 40, "B 2p": 1, "the rest": 4}, "shares_within_0.3_eV_of_the_conduction_band_bottom_percent": {"Ag 4d": 17, "O 2p": 13, "B 2p": 1, "the rest": 69}, "shares_of_the_highest_filled_state_percent": {"Ag 4d": 51, "O 2p": 45, "the rest": 3}, "shares_of_the_lowest_empty_state_percent": {"Ag 4d": 19, "O 2p": 10, "the rest": 71}}, "ground_state": {"method": "r²SCAN+rVV10", "program": "our DFT code", "energy_above_hull_meV_per_atom": 87, "magnetic_order": "none"}, "notes_on_the_results": {"notes": ["The rest of the states lies in shells that aren't named, such as most elements' outer s, or in no orbital, as between the atoms. At the conduction-band bottom it is so large that the named shells are a poor description. Most metals' empty p shells aren't projected on, so their neighbours' counts and shares take in part of that weight.", "The remaining notes are on the crystal's structure and ground state.", "Another structure of this formula, one from the Materials Project in space group Pbcn, lies 85 meV per atom below the crystal."]}, "run_times": {"this_property": ["Our DFT code, r²SCAN+rVV10 single point with density of states (8 atoms, 252 k-points, 2,160-point k-mesh for the density of states): 15 s on 16 vCPUs (AMD EPYC)."]}}